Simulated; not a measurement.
{"formula": "CaMn(CO3)2", "space_group": "R-3", "property": "Bader charges", "method": {"name": "r²SCAN+U (U = 1.7 eV on Mn), with Bader's analysis of the density", "program": "our DFT code", "known_error": "In our tests on over 100 crystals, our DFT code's and VASP's mean charges of an element differed by 0.01 e in the median, and by about 0.3 e at most, in perchlorates, where our DFT code's match a calculation with all the electrons."}, "notes": ["A Bader charge is not an oxidation state: in a salt it's usually smaller, and in an alloy it also counts how the atoms share the space.", "Our own script averages the atoms' charges, and gives any maximum of the density on a bond between two like atoms of a non-metal or metalloid to those atoms.", "The remaining notes are on the crystal's structure and ground state.", "In our tests on oxides of divalent Mn or Ni, the gap in r²SCAN with a U was mostly too narrow, by up to 1.8 eV.", "r²SCAN+U can choose the wrong magnetic order, or give one to a crystal that really has none."], "structure": {"cell": {"a": 4.89, "c": 16.292}, "sites": [["Ca", "3a", 0, 0, 0], ["Mn", "3b", 0, 0, 0.5], ["C", "6c", 0, 0, 0.2454], ["O", "18f", 0.0194, 0.2722, 0.2462]], "relaxed_in": "r²SCAN+U (U = 1.7 eV on Mn)", "starting_structure": "a calculated one from the Open Quantum Materials Database"}, "values": {"mean_charges_e": {"Ca": 1.67, "Mn": 1.62, "C": 2.37, "O": -1.34}, "mean_basin_volumes_Å3": {"Ca": 11.9, "Mn": 10.0, "C": 3.1, "O": 14.0}}, "ground_state": {"method": "r²SCAN+U", "program": "our DFT code", "energy_above_hull_meV_per_atom": 0, "magnetic_order": "antiferromagnetic"}, "run_times": {"this_property": ["Our DFT code, r²SCAN+U single point with Bader charges (20 atoms, 256 k-points, spin-polarised): 30 s on 16 vCPUs (Intel Xeon)."]}}